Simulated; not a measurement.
{"series": "Permittivity and gap: perovskite SrTiO₃ with 4 M for Sr in 8 formula units, with its cations in a quasi-random order, as a (001) film at −2% biaxial strain", "what_changes": "M", "about": "These values are gathered from the members' own records, and the series may have further members that aren't given here. A pair of members is compared in the methods that have both. The methods disagree on it if two put it in opposite orders, each by more than any stated margin, and it's otherwise too close to tell if one is within that margin. Signs are counted likewise. A percentage is null where the mean size is within the margin. Agreement between methods doesn't show that they're right.", "quantities": [{"quantity": "1000 over the static permittivity normal to the film", "methods_and_checks": ["DFT in VASP at 0 K, in small ordered cells, from structures that the learned potential PET-MAD proposed. Each functional has its own relaxations. A ferroelectric cell's permittivity is that of one frozen domain. So a dopant or strain that makes it more polar can lower it here, and yet raise it at room temperature, by bringing the Curie point nearer. No such permittivity has a check against measurements. Of the checks against measurements that bear on such cells, r²SCAN+rVV10 passed 2 and missed 4, as the members' records say. It missed the check of changes with doping and alloying. A doped cell is one arrangement in one shape of cell, either of which can decide the sign of a change. Undoped SrTiO₃ is slightly ferroelectric here in r²SCAN+rVV10 and PBEsol, but not in the LDA, so a change that undoes this can raise its permittivity. The real crystal isn't polar even when cold, because of its ions' quantum motion, which is left out here."], "members": [{"member": "Ba", "note": "As the cell repeats, its added Ba atoms form an endless network of sites under 4 Å apart. Its own record lists a doubt.", "r²SCAN+rVV10": 35.0, "PBEsol": 33.4, "LDA": 28.3}, {"member": "Ca", "note": "As the cell repeats, its added Ca atoms form an endless network of sites under 4 Å apart. Its own record lists a doubt."}]}, {"quantity": "1000 over the mean static permittivity", "methods_and_checks": ["DFT in VASP at 0 K, in small ordered cells, from structures that the learned potential PET-MAD proposed. Each functional has its own relaxations. A ferroelectric cell's permittivity is that of one frozen domain. So a dopant or strain that makes it more polar can lower it here, and yet raise it at room temperature, by bringing the Curie point nearer. No such permittivity has a check against measurements. Of the checks against measurements that bear on such cells, r²SCAN+rVV10 passed 2 and missed 4, as the members' records say. It missed the check of changes with doping and alloying. A doped cell is one arrangement in one shape of cell, either of which can decide the sign of a change. Undoped SrTiO₃ is slightly ferroelectric here in r²SCAN+rVV10 and PBEsol, but not in the LDA, so a change that undoes this can raise its permittivity. The real crystal isn't polar even when cold, because of its ions' quantum motion, which is left out here."], "members": [{"member": "Ba", "note": "As the cell repeats, its added Ba atoms form an endless network of sites under 4 Å apart. Its own record lists a doubt.", "r²SCAN+rVV10": 12.5, "PBEsol": 11.9, "LDA": 14.4}, {"member": "Ca", "note": "As the cell repeats, its added Ca atoms form an endless network of sites under 4 Å apart. Its own record lists a doubt."}]}, {"quantity": "the permittivity between fields of ±1 MV/cm normal to the film", "methods_and_checks": ["DFT in VASP at 0 K, in small ordered cells, from structures that the learned potential PET-MAD proposed. Each functional has its own relaxations. Of the checks against measurements that bear on such cells, r²SCAN+rVV10 passed none and missed 1, as the members' records say. A doped cell is one arrangement in one shape of cell, either of which can decide the sign of a change."], "members": [{"member": "Ba", "note": "As the cell repeats, its added Ba atoms form an endless network of sites under 4 Å apart. Its own record lists a doubt.", "r²SCAN+rVV10": 28.5, "PBEsol": 30.0, "LDA": 35.5}, {"member": "Ca", "note": "As the cell repeats, its added Ca atoms form an endless network of sites under 4 Å apart. Its own record lists a doubt."}]}, {"quantity": "the gap, in eV", "methods_and_checks": ["DFT in VASP at 0 K, in small ordered cells, from structures that the learned potential PET-MAD proposed. Each functional has its own relaxations, but for the hybrids and any G₀W₀, which are on the r²SCAN+rVV10 structures. Of the checks against measurements that bear on such cells, HSE06 passed 1 and missed none, as the members' records say. A doped cell is one arrangement in one shape of cell, either of which can decide the sign of a change."], "members": [{"member": "Ba", "note": "As the cell repeats, its added Ba atoms form an endless network of sites under 4 Å apart. Its own record lists a doubt.", "r²SCAN+rVV10": 2.3, "PBEsol": 1.9, "LDA": 1.89, "HSE06": 3.43, "dielectric-dependent hybrid": 3.41}, {"member": "Ca", "note": "As the cell repeats, its added Ca atoms form an endless network of sites under 4 Å apart. Its own record lists a doubt.", "r²SCAN+rVV10": 2.54, "PBEsol": 2.11, "LDA": 2.19, "HSE06": 3.7, "dielectric-dependent hybrid": 3.77}], "agreement": {"margin": 0.02, "all methods": {"on_each_member's_sign": {"agree": 2, "disagree": 0}, "on_each_pair's_order": {"agree": 1, "disagree": 0}}, "PBEsol against r²SCAN+rVV10": {"on_each_member's_sign": {"agree": 2, "disagree": 0}, "on_each_pair's_order": {"agree": 1, "disagree": 0}, "mean_difference": -0.415, "mean_absolute_difference_as_percent_of_the_mean_size": 17.1, "mean_absolute_difference_in_changes_between_members_as_percent_of_their_mean_size": 12.5}, "LDA against r²SCAN+rVV10": {"on_each_member's_sign": {"agree": 2, "disagree": 0}, "on_each_pair's_order": {"agree": 1, "disagree": 0}, "mean_difference": -0.38, "mean_absolute_difference_as_percent_of_the_mean_size": 15.7, "mean_absolute_difference_in_changes_between_members_as_percent_of_their_mean_size": 25.0}, "HSE06 against r²SCAN+rVV10": {"on_each_member's_sign": {"agree": 2, "disagree": 0}, "on_each_pair's_order": {"agree": 1, "disagree": 0}, "mean_difference": 1.15, "mean_absolute_difference_as_percent_of_the_mean_size": 47.3, "mean_absolute_difference_in_changes_between_members_as_percent_of_their_mean_size": 12.5}, "dielectric-dependent hybrid against r²SCAN+rVV10": {"on_each_member's_sign": {"agree": 2, "disagree": 0}, "on_each_pair's_order": {"agree": 1, "disagree": 0}, "mean_difference": 1.17, "mean_absolute_difference_as_percent_of_the_mean_size": 48.3, "mean_absolute_difference_in_changes_between_members_as_percent_of_their_mean_size": 50.0}}}]}